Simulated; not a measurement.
{"formula": "Ta6NbRu3", "space_group": "P2_1/m", "property": "Mössbauer parameters", "of": {"nucleus": "99Ru"}, "method": {"name": "r²SCAN", "program": "dft", "known_error": "In our tests its isomer shifts missed 11 measured ones by 0.06 mm/s on average, of a range of 1.9."}, "notes": ["The parameters are for atoms at rest. Velocities are for the γ ray of 89.4 keV. The coupling is eQVzz, for the excited level's tabulated quadrupole moment Q of +231 mb (Stone, IAEA, INDC(NDS)-0833, 2021). A site's number counts its element's sites in the structure's order.", "The isomer shift is against Ru metal, from the density at the nucleus by a straight line that is fitted to the measured shifts of 11 sites. Four of those are complex ions, which we calculated in salts of our own choice. We haven't compared this nucleus's calculated couplings with measured ones.", "Spin–orbit coupling is left out, which can move the gradients at and beside Ta. In our tests it moved some heavy elements' by next to nothing, and Bi's in Bi₂Se₃ by over half."], "values": {"sites": {"Ru1": {"isomer_shift_mm_per_s": -0.04, "quadrupole_coupling_mm_per_s": -0.32, "Vzz_1e21_V_per_m2": -4.08, "asymmetry": 0.24, "Vzz_axis": "at 56° to its shortest bond (to Ta)"}, "Ru2": {"isomer_shift_mm_per_s": -0.01, "quadrupole_coupling_mm_per_s": -0.08, "Vzz_1e21_V_per_m2": -0.97, "asymmetry": 0.41, "Vzz_axis": "at 68° to its shortest bond (to Ta)"}, "Ru3": {"isomer_shift_mm_per_s": -0.03, "quadrupole_coupling_mm_per_s": -0.64, "Vzz_1e21_V_per_m2": -8.22, "asymmetry": 0.0, "Vzz_axis": "at 58° to its shortest bond (to Ta)"}}, "mean_isomer_shift_mm_per_s": -0.03}, "structure": {"cell": {"a": 7.904, "b": 4.523, "c": 9.588, "beta": 105.47}, "sites": [["Ta", "2e", 0.0491, 0.25, 0.4009], ["Ta", "2e", 0.2452, 0.25, 0.9994], ["Ta", "2e", 0.3476, 0.25, 0.3028], ["Ta", "2e", 0.4463, 0.25, 0.5991], ["Ta", "2e", 0.6549, 0.25, 0.2024], ["Ta", "2e", 0.8532, 0.25, 0.7986], ["Nb", "2e", 0.5491, 0.25, 0.8977], ["Ru", "2e", 0.143, 0.25, 0.6975], ["Ru", "2e", 0.7581, 0.25, 0.4973], ["Ru", "2e", 0.9512, 0.25, 0.1018]], "relaxed_in": "r²SCAN", "starting_structure": "a calculated one from the Alexandria database"}, "ground_state": {"method": "r²SCAN", "program": "dft", "energy_above_hull_meV_per_atom": 24, "magnetic_order": "none"}, "notes_on_the_results": {"notes": ["At Ru2, a coarser mesh of k-points changes the quadrupole coupling by 0.01 mm/s.", "By Löwdin's projections, Ru1's d orbitals hold 7.33 electrons, and dxy + dx²−y² − (dxz + dyz)/2 − dz² is 0.00, with z along the axis of Vzz; Ru2's d orbitals hold 7.28 electrons, and dxy + dx²−y² − (dxz + dyz)/2 − dz² is 0.00, with z along the axis of Vzz; Ru3's d orbitals hold 7.32 electrons, and dxy + dx²−y² − (dxz + dyz)/2 − dz² is 0.00, with z along the axis of Vzz. These counts move charge from anions to cations, so they compare only between sites with like neighbours, and to about 0.03 electron. A positive imbalance makes Vzz more positive, but uneven p orbitals, which aren't counted, often outweigh it."]}, "run_times": {"this_property": ["r²SCAN single point with electric field gradients, 2 runs (20 atoms): 24 s (280 k-points) and 27 s (560 k-points) on 16 vCPUs.", "r²SCAN single point (20 atoms, 280 k-points): 46 s on 16 vCPUs (Intel Xeon).", "Together these used 26 vCPU-minutes."]}}